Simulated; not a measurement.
{"material": "amorphous Zr₇₄La₂₆ oxide", "family": "optical oxide films and glasses", "design": {"base": "Zr", "second": "La", "second_percent": 26, "third": null, "third_percent": 0, "fourth": null, "fourth_percent": 0}, "nominal_atomic_percent": {"La": 9.06, "O": 65.16, "Zr": 25.78}, "method": "One cell of this glass, which learned potentials quenched from the melt and DFT then relaxed. One cell's values scatter about the glass's. Springs kept the hot anions from pairing. So fast a quench leaves more disorder than a real glass has, and the composition may really crystallise or unmix. VASP then calculated the cells in r²SCAN+rVV10 at one k-point, without spin. A cell counts as relaxed if no force is over 0.15 eV/Å. A learned potential proposes how the ions follow a strain or a field, and directions in which it slides are pinned. That can leave one cell's modulus a fifth too high. The moduli are Voigt's averages, an upper bound. Neighbours are counted within 1.32 times the cation's usual distance to its three nearest anions, and their means are over the cations. The mean bond length averages each kind of bond's median. The formation energy is from the elements' crystals and molecules, whose runs had their own cutoff and k-meshes, with no correction. The electrons' responses are plain r²SCAN's. The spectrum is of independent electrons on a finer mesh, with the empty bands raised by HSE06's shift. Tauc's line is fitted where α is 30,000 to 200,000 per cm, and no gap is given where it ends well below the cells' lowest transitions. The index is at 633 nm, from ε∞ in a finite field, with that spectrum's dispersion.", "check_against_measurements": {"summary": "Against measurements on dense films and bulk glasses of oxides and oxynitrides, this method's mean error, and its root-mean-square error in a change, were: density 1% low and 5% (45 cases); Young's modulus 18% low and 21% (29 cases); index 1% high and 3% (34 cases); dielectric constant κ 3% low and 37% (76 cases); Tauc gap 13% low and 23% (31 cases, and 1 with no value). Over amorphous materials of all sorts, they were 1% high and 2% for 50 bond lengths, and 1% high and 13% for 53 coordination numbers. No formation energy or thermal conductivity was compared.", "properties": {"density": {"bar": "met", "least_change_taken_as_resolved": "12%"}, "Young's modulus": {"bar": "missed, with an error in a change of 21% (23% among films), against a bar of 11% and 64% for predicting no change", "least_change_taken_as_resolved": "26%"}, "refractive index": {"bar": "missed, with an error in a change of 4.1% among films, against a bar of 3.5% and 19% for predicting no change", "least_change_taken_as_resolved": "7%"}, "dielectric constant κ": {"bar": "missed, with an error in a change of 37% (45% among films), against a bar of 15% and 90% for predicting no change", "least_change_taken_as_resolved": "57%"}, "Tauc gap": {"bar": "missed, with an error in a change of 23%, against a bar of 9% and 39% for predicting no change", "least_change_taken_as_resolved": "26%"}, "mean bond length": {"bar": "missed, with an error in a change of 2.7% among films, against a bar of 2% and 22% for predicting no change", "least_change_taken_as_resolved": "4%"}, "mean coordination number": {"bar": "missed, with an error in a change of 13% (15% among films), against a bar of 10% and 69% for predicting no change", "least_change_taken_as_resolved": "17%"}}}, "known_limit": "In the comparison with measurements, five of nine films with much La or Zr had a calculated κ of 1.6 to 1.8 times the measured one, though two of LaLuO₃ had a third too little. So a rise in κ that comes from adding either may not be real.", "atoms_in_the_cell": {"La": 10, "O": 67, "Zr": 26}, "density_g_per_cm3": 5.445, "youngs_modulus_gpa": 83.79, "mean_coordination": 6.361, "mean_bond_length_angstrom": 2.238, "formation_energy_ev_per_atom": -3.678, "bulk_modulus_gpa": 81.677, "shear_modulus_gpa": 31.523, "failures": [], "structure_from_the_learned_potential": {"cubic_cell_side_angstrom": 11.367, "positions_angstrom": {"La": [[6.138, 5.961, 1.144], [4.364, 3.68, 7.745], [3.603, 3.547, 1.236], [10.937, 6.016, 4.444], [4.906, 1.576, 4.562], [7.324, 3.354, 10.16], [1.402, 2.683, 4.488], [10.724, 5.321, 0.543], [11.046, 1.486, 1.481], [2.518, 7.679, 1.351]], "O": [[9.325, 7.838, 3.741], [3.641, 10.78, 8.074], [5.172, 8.199, 1.066], [3.536, 1.787, 11.033], [1.652, 10.38, 5.776], [9.874, 10.302, 2.732], [1.365, 0.28, 0.128], [0.52, 3.201, 11.246], [6.559, 4.641, 8.224], [8.479, 5.098, 4.555], [0.052, 0.927, 3.703], [6.533, 6.287, 6.143], [2.031, 6.718, 4.595], [6.111, 3.371, 0.958], [8.349, 5.141, 1.587], [10.562, 6.917, 9.488], [3.626, 3.645, 3.652], [0.802, 9.159, 3.638], [9.116, 10.85, 5.256], [0.418, 0.82, 8.905], [5.782, 3.114, 6.023], [8.533, 11.262, 7.982], [8.735, 2.671, 6.439], [4.459, 4.881, 10.654], [10.04, 9.436, 9.325], [6.752, 10.972, 2.858], [0.545, 9.002, 0.461], [2.826, 1.848, 8.558], [1.851, 7.174, 8.462], [3.535, 7.981, 10.338], [9.241, 4.815, 10.032], [5.435, 8.694, 8.572], [6.851, 8.332, 3.041], [10.049, 11.298, 11.262], [7.016, 0.949, 11.106], [9.396, 7.646, 0.652], [4.738, 1.202, 2.161], [2.892, 1.606, 5.934], [3.031, 8.102, 6.445], [5.7, 1.999, 8.86], [4.584, 10.662, 10.931], [5.997, 5.76, 3.542], [3.239, 9.906, 1.981], [0.033, 0.919, 6.338], [4.09, 7.871, 3.597], [1.658, 5.895, 11.365], [8.106, 7.932, 8.097], [11.337, 6.564, 6.906], [7.534, 9.562, 10.546], [2.087, 1.794, 2.192], [10.591, 9.171, 6.55], [3.692, 5.062, 5.95], [0.22, 6.765, 2.275], [3.77, 5.758, 1.961], [1.408, 9.681, 8.731], [7.017, 2.521, 3.52], [7.488, 8.833, 5.489], [10.663, 3.899, 2.928], [4.295, 6.357, 8.204], [11.031, 3.257, 8.19], [8.998, 1.907, 9.436], [4.246, 10.351, 4.444], [8.855, 5.379, 7.176], [8.769, 2.195, 1.543], [2.072, 4.49, 8.651], [6.819, 6.987, 10.277], [0.922, 4.547, 5.691]], "Zr": [[8.68, 9.538, 6.958], [10.64, 8.521, 2.021], [2.093, 6.035, 6.606], [3.096, 0.379, 1.177], [4.012, 5.658, 4.009], [11.164, 10.706, 4.776], [5.124, 9.501, 2.831], [0.316, 10.434, 10.381], [0.061, 8.193, 8.149], [8.742, 7.885, 10.142], [8.461, 0.036, 10.1], [2.979, 5.939, 9.887], [2.643, 8.945, 4.653], [5.555, 8.917, 10.631], [3.384, 8.7, 8.326], [7.42, 6.943, 4.442], [1.901, 0.382, 7.265], [9.857, 1.575, 7.572], [8.609, 3.742, 2.902], [7.454, 4.199, 6.246], [8.2, 9.845, 3.731], [1.156, 2.715, 9.46], [4.369, 0.778, 9.515], [10.292, 5.166, 8.329], [6.743, 1.557, 1.704], [6.298, 6.716, 8.12]]}}, "structure_relaxed_by_dft": {"cubic_cell_side_angstrom": 11.38, "positions_angstrom": {"La": [[6.141, 5.979, 1.125], [4.379, 3.684, 7.753], [3.615, 3.544, 1.235], [10.967, 6.022, 4.445], [4.91, 1.588, 4.558], [7.339, 3.374, 10.197], [1.418, 2.686, 4.485], [10.74, 5.32, 0.541], [11.043, 1.493, 1.492], [2.507, 7.689, 1.354]], "O": [[9.329, 7.846, 3.735], [3.64, 10.79, 8.1], [5.184, 8.223, 1.073], [3.474, 1.802, 11.023], [1.652, 10.388, 5.78], [9.885, 10.313, 2.738], [1.356, 0.283, 0.122], [0.506, 3.208, 11.286], [6.586, 4.654, 8.229], [8.495, 5.102, 4.557], [0.06, 0.92, 3.706], [6.525, 6.29, 6.144], [2.044, 6.735, 4.6], [6.118, 3.383, 0.979], [8.356, 5.154, 1.552], [10.573, 6.925, 9.477], [3.645, 3.638, 3.661], [0.793, 9.161, 3.645], [9.114, 10.851, 5.266], [0.413, 0.816, 8.93], [5.811, 3.103, 6.035], [8.555, 11.289, 7.996], [8.778, 2.698, 6.492], [4.489, 4.901, 10.669], [10.051, 9.438, 9.316], [6.745, 10.988, 2.859], [0.557, 9.024, 0.472], [2.841, 1.846, 8.549], [1.852, 7.176, 8.48], [3.545, 7.978, 10.357], [9.261, 4.833, 10.027], [5.431, 8.697, 8.578], [6.858, 8.344, 3.045], [10.045, 11.29, 11.291], [7.002, 0.943, 11.126], [9.421, 7.674, 0.635], [4.734, 1.226, 2.134], [2.901, 1.595, 5.933], [3.027, 8.118, 6.46], [5.709, 2.013, 8.897], [4.571, 10.672, 10.948], [6.013, 5.762, 3.537], [3.236, 9.921, 1.991], [0.033, 0.904, 6.355], [4.117, 7.877, 3.629], [1.677, 5.894, 0.0], [8.095, 7.948, 8.1], [11.373, 6.565, 6.905], [7.532, 9.57, 10.545], [2.083, 1.795, 2.206], [10.595, 9.166, 6.545], [3.686, 5.051, 5.945], [0.228, 6.778, 2.266], [3.778, 5.768, 1.977], [1.403, 9.693, 8.744], [7.058, 2.509, 3.525], [7.499, 8.831, 5.49], [10.661, 3.909, 2.911], [4.282, 6.344, 8.192], [11.071, 3.251, 8.24], [9.012, 1.911, 9.481], [4.237, 10.375, 4.44], [8.882, 5.413, 7.178], [8.766, 2.227, 1.501], [2.081, 4.471, 8.696], [6.819, 6.996, 10.288], [0.927, 4.56, 5.672]], "Zr": [[8.689, 9.557, 6.967], [10.651, 8.537, 2.021], [2.11, 6.061, 6.609], [3.079, 0.38, 1.18], [4.035, 5.666, 4.014], [11.167, 10.717, 4.787], [5.125, 9.501, 2.844], [0.296, 10.444, 10.397], [0.062, 8.205, 8.148], [8.746, 7.885, 10.142], [8.458, 0.039, 10.12], [2.988, 5.941, 9.896], [2.633, 8.957, 4.657], [5.556, 8.929, 10.641], [3.374, 8.713, 8.343], [7.434, 6.952, 4.446], [1.903, 0.38, 7.272], [9.896, 1.581, 7.62], [8.608, 3.761, 2.884], [7.48, 4.205, 6.268], [8.206, 9.848, 3.73], [1.189, 2.694, 9.513], [4.371, 0.782, 9.535], [10.328, 5.166, 8.324], [6.751, 1.55, 1.708], [6.296, 6.732, 8.117]]}}, "run_times": ["melt and quench on the learned potential PET-MAD-S 1.6 (with VASP's single points, to correct its pressure), 6 runs (98 to 103 atoms): 4,553 to 8,052 s each on 4 vCPUs (AMD EPYC, Intel Xeon).", "r²SCAN+rVV10 relaxation in VASP, 6 runs (98 to 103 atoms): 388 to 1,255 s each on 16 vCPUs (AMD EPYC, Intel Xeon).", "r²SCAN response to a field in VASP, 4 runs (98 to 103 atoms): 1,866 to 3,425 s each on 16 vCPUs (AMD EPYC, Intel Xeon).", "r²SCAN+rVV10 force constants in VASP, 4 runs (98 to 103 atoms): 763 to 1,413 s each on 16 vCPUs (AMD EPYC, Intel Xeon).", "r²SCAN+rVV10 elastic constants in VASP, 6 runs (98 to 103 atoms): 898 to 2,430 s each on 16 vCPUs (AMD EPYC, Intel Xeon).", "HSE06 levels in VASP, 4 runs (98 to 103 atoms): 338 to 695 s each on 16 vCPUs (AMD EPYC).", "r²SCAN optical spectrum in VASP, 4 runs (98 to 103 atoms): 948 to 1,513 s each on 16 vCPUs (AMD EPYC, Intel Xeon)."]}